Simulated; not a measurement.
{"formula": "CrFeAl2", "space_group": "Fm-3m", "property": "optical response and colour of a metal", "method": {"name": "r²SCAN", "program": "dft", "known_error": "In our tests on 21 metals, its reflectance near 633 nm missed the measured one by 4 percentage points in the median, but by 19 to 28 in copper, TiN and AuAl₂, and in an earlier test by 38 in VN."}, "notes": ["The spectrum is that of independent particles, without local fields or spin–orbit coupling. The free electrons' damping isn't calculated, but taken as 0.1 eV. The transitions between bands are smeared by 0.1 eV, and their lifetimes, which would smooth peaks and dips, are left out.", "A reflectance is a flat surface's at normal incidence, and the colour is that of its mirror reflection in daylight. They and ε are means over polarisations. The film is free-standing and has that mean ε, and the sunlight is AM1.5G. The sphere is far smaller than the wavelength, and a value for a range is a mean over photon energy.", "These are the figures of the magnetic order that is given, and can change much with that order. The plasma energy and colour can be far off if the moments are false.", "The lowest plasmon is taken as the first energy at which ε₁ rises through zero with an ε₂ under 2, or under 5 if that zero is sharp. The strongest peak of energy loss can lie far higher. Over 8 eV ε₁ often grazes zero, so the plasmon can be many eV wide, and another zero could have counted. Its energy hasn't been tested against measurement.", "The remaining notes are on the crystal's structure and ground state.", "r²SCAN puts the magnetic metals Cr, Fe and Co too low in energy beside many of their compounds, so one that has been made can seem unstable, most of all where that element is among its competing phases.", "r²SCAN can give a metal moments that are too large, or that the real one lacks, and can choose the wrong order."], "structure": {"cell": {"a": 5.903}, "sites": [["Cr", "4a", 0, 0, 0], ["Fe", "4b", 0.5, 0.5, 0.5], ["Al", "8c", 0.25, 0.25, 0.25]], "relaxed_in": "r²SCAN", "starting_structure": "a calculated one from the Alexandria database"}, "values": {"unscreened_plasma_energy_of_free_electrons_eV": 4.57, "lowest_plasmon_eV": 19.3, "interband_onset_eV": null, "reflectance_percent": {"450 nm": 43, "550 nm": 42, "633 nm": 39, "650 nm": 40}, "permittivity_at_633_nm": {"ε1": 6.4, "ε2": 12}, "interband_ε2": {"0.5 eV": 20, "0.75 eV": 20, "1 eV": 12, "1.25 eV": 6.3, "1.5 eV": 6.7, "2 eV": 11, "3 eV": 11, "5 eV": 7.1}, "colour_CIELAB": {"L*": 71, "a*": -4, "b*": -3, "C*": 5}, "sunlight_absorbed_by_an_opaque_piece_percent": 53, "daylight_through_a_10_nm_film_percent": 32, "absorption_of_a_small_sphere_in_water_um2_per_um3": {"400 to 700 nm": 14, "700 to 1350 nm": 9.5}, "mean_interband_ε2_from_800_to_2500_nm": 13}, "ground_state": {"method": "r²SCAN", "program": "dft", "energy_above_hull_meV_per_atom": 52, "magnetic_order": "ferromagnetic"}, "notes_on_the_results": {"notes": ["The mean ε₁ first rises through zero at 1.32 eV, but with an ε₂ of 6.1 that is too damped to count as a plasmon. The lowest zero that is sharp, or has little loss, is the plasmon at 19.30 eV.", "Up to 8 eV, the mean ε₂ of the transitions between bands has local peaks of 17 at 2.5 eV, 12 at 4.0 eV, 11 at 5.5 eV and 12 at 7.5 eV. It is already over 1 at 0.3 eV, the lowest energy that is looked at, so no onset is given. A clear window, in which it stays under 1 just above the plasmon, is looked for only where the plasmon lies under 5 eV.", "Between 0.5 and 5 eV, a small sphere of it in water absorbs with its most prominent peak at 1.28 eV, where its cross-section for each volume is 19 μm² per μm³ and ε is −1.8 + 6.8i. By 5 eV that cross-section has risen further, to 52. The sphere's plasmon needs ε₁ near −3.5 and a small ε₂."]}, "run_times": {"this_property": ["r²SCAN single point with independent-particle optics (4 atoms, 16×16×16 k-mesh, 47 bands, k·p interpolation between the k-points, spin-polarised): 36 s on 4 vCPUs (AMD EPYC)."]}}